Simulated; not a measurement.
{"formula": "Cu4AuZn", "space_group": "P2_1/m", "property": "electric field gradients and quadrupole couplings", "method": {"name": "r²SCAN", "program": "dft", "known_error": "These runs use's own PAW data, which differ from the ground state's."}, "notes": ["The gradients are for atoms at rest. Vzz is the tensor's principal value of largest size. A coupling is the size of eQVzz/h, for the isotope's tabulated quadrupole moment Q (Stone, IAEA, INDC(NDS)-0833, 2021). A site's number counts its element's sites in the structure's order.", "Spin–orbit coupling is left out, which can move the gradients at and beside Au. In our tests it moved some heavy elements' by next to nothing, and Bi's in Bi₂Se₃ by over half."], "caution": "Some of these results are doubtful; see the notes after them.", "values": {"sites": {"Cu1": {"Vzz_1e21_V_per_m2": 1.11, "asymmetry": 0.21, "isotope": "63Cu", "quadrupole_coupling_size_MHz": 5.93, "highest_NQR_line_MHz": 2.98}, "Cu2": {"Vzz_1e21_V_per_m2": -0.91, "asymmetry": 0.02, "isotope": "63Cu", "quadrupole_coupling_size_MHz": 4.85, "highest_NQR_line_MHz": 2.43}, "Cu3": {"Vzz_1e21_V_per_m2": -1.19, "asymmetry": 0.83, "isotope": "63Cu", "quadrupole_coupling_size_MHz": 6.34, "highest_NQR_line_MHz": 3.52}, "Cu4": {"Vzz_1e21_V_per_m2": 1.49, "asymmetry": 0.05, "isotope": "63Cu", "quadrupole_coupling_size_MHz": 7.91, "highest_NQR_line_MHz": 3.96}, "Au": {"Vzz_1e21_V_per_m2": -5.29, "asymmetry": 0.43, "Vzz_axis": "towards a neighbouring Cu", "isotope": "197Au", "quadrupole_coupling_size_MHz": 70.0, "highest_NQR_line_MHz": 36.1}, "Zn": {"Vzz_1e21_V_per_m2": -0.5, "asymmetry": 0.37, "isotope": "67Zn", "quadrupole_coupling_size_MHz": 1.48, "highest_NQR_line_MHz": 0.433}}}, "structure": {"cell": {"a": 4.57, "b": 4.278, "c": 7.872, "beta": 90.39}, "sites": [["Cu", "2e", 0.1588, 0.25, 0.0011], ["Cu", "2e", 0.1675, 0.25, 0.3395], ["Cu", "2e", 0.661, 0.25, 0.5065], ["Cu", "2e", 0.6843, 0.25, 0.8271], ["Au", "2e", 0.6612, 0.25, 0.1668], ["Zn", "2e", 0.1615, 0.25, 0.6585]], "relaxed_in": "r²SCAN", "starting_structure": "a calculated one from the Alexandria database"}, "ground_state": {"method": "r²SCAN", "program": "dft", "energy_above_hull_meV_per_atom": 9, "magnetic_order": "none"}, "notes_on_the_results": {"notes": ["At Au, a coarser mesh of k-points changes the gradient by 5%.", "By Löwdin's projections in the DFT code, Au's d orbitals hold 9.75 electrons, and dxy + dx²−y² − (dxz + dyz)/2 − dz² is 0.00, with z along the axis of Vzz. These counts move charge from anions to cations, so they compare only between sites with like neighbours, and to about 0.03 electron. A positive imbalance makes Vzz more positive, but uneven p orbitals, which aren't counted, often outweigh it.", "The gradient at Au is less sure than the known error says. Those of linear gold(I) were 11 to 38% too small, and those of square-planar gold(III) up to 1.9 mm/s off, most of all where the measured one is near zero.", "At Cu1, Cu2, Cu3, Cu4 and Zn, a coarser mesh of k-points may change the gradient by up to a quarter, or by 0.04 × 10²¹ V/m² where it is small.", "Where the asymmetry is near 1, Vzz's sign and axis say little."]}, "run_times": {"this_property": ["r²SCAN single point with electric field gradients (12 atoms, 1,188 k-points): 65 s on 16 vCPUs (Intel Xeon).", "r²SCAN single point with electric field gradients on a coarser k-mesh as a check (12 atoms, 576 k-points): 61 s on 4 vCPUs (Intel Xeon).", "r²SCAN single point (12 atoms, 576 k-points): 18 s on 16 vCPUs (AMD EPYC).", "Together these used 26 vCPU-minutes."]}}